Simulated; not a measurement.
{"formula": "Na3MnSiO4(BO3)", "space_group": "P2_1/m", "property": "relaxed structure and formation energy", "method": {"name": "r²SCAN+U (U = 1.7 eV on Mn)", "program": "dft", "known_error": "On oxides and halides with a U in our tests, it missed measured formation enthalpies by 0.03 eV per atom and volumes by 1% on average. Its competing phases and elements may have used any of our builds. Put on one zero, their energies agreed within 0.13 meV per atom in nine of ten, but about one magnetic run in fifty ended in another state."}, "notes": ["A learned potential took the relaxation's first steps, and DFT finished it. No distortion of lower symmetry was looked for, except any that an order of spins or orbitals brings, so the crystal may be unstable against one.", "The hull is built from a list of measured and predicted phases of these elements, in the same method. Most of those were relaxed by a learned potential and then loosely by DFT, which in a few left the potential's cell as it was.", "The energies of the metals with a U, and of O₂, F₂ and Cl₂, each have a shift that is fitted to measured formation enthalpies.", "A label such as Na1 counts that element's sites, in the structure's order.", "Our list of phases has no other structure of this formula, so none was compared.", "The relaxed crystal is itself among the listed phases, one from the Materials Project.", "Its gap is called direct or indirect in the zone of the magnetic cell, which is twice as large as the crystal's primitive cell and folds its bands.", "In our tests on oxides, the gap in r²SCAN with a U missed measured ones by 0.5 eV on average, and was about as often too wide as too narrow.", "r²SCAN+U can choose the wrong magnetic order, or give one to a crystal that really has none."], "structure": {"cell": {"a": 5.191, "b": 6.37, "c": 8.824, "beta": 92.36}, "sites": [["Na", "2e", 0.2289, 0.25, 0.0817], ["Na", "4f", 0.2542, 0.5112, 0.7358], ["Mn", "2e", 0.7838, 0.25, 0.6671], ["Si", "2e", 0.2789, 0.25, 0.4289], ["B", "2e", 0.7221, 0.25, 0.9318], ["O", "2e", 0.108, 0.25, 0.5768], ["O", "2e", 0.5284, 0.25, 0.8169], ["O", "2e", 0.5864, 0.25, 0.4801], ["O", "2e", 0.6856, 0.25, 0.0796], ["O", "2e", 0.9609, 0.25, 0.8646], ["O", "4f", 0.2145, 0.0506, 0.3171]], "relaxed_in": "r²SCAN+U (U = 1.7 eV on Mn)", "before_relaxation": {"source": "a calculated one from the Materials Project", "space_group": "P2_1/m", "cell": {"a": 5.29, "b": 6.473, "c": 8.952, "beta": 92.58}, "sites": [["Na", "2e", 0.2322, 0.25, 0.0831], ["Na", "4f", 0.2543, 0.5108, 0.7369], ["Mn", "2e", 0.7839, 0.25, 0.6655], ["Si", "2e", 0.2782, 0.25, 0.4294], ["B", "2e", 0.7234, 0.25, 0.9317], ["O", "2e", 0.1109, 0.25, 0.5774], ["O", "2e", 0.531, 0.25, 0.8175], ["O", "2e", 0.5842, 0.25, 0.4786], ["O", "2e", 0.6856, 0.25, 0.0781], ["O", "2e", 0.96, 0.25, 0.8662], ["O", "4f", 0.2132, 0.0517, 0.3177]]}}, "values": {"formation_energy_eV_per_atom": -2.414, "energy_above_hull_meV_per_atom": 16, "band_gap_eV": 2.46, "gap_is_direct": true, "least_direct_gap_eV": 2.46, "density_g_per_cm3": 3.13, "volume_Å3_per_atom": 11.21, "magnetic_order": "antiferromagnetic", "kind_of_order_is_decided_in_this_method": true, "net_moment_μB_per_formula_unit": 0.0, "dimensions_of_bonding": 3, "is_polar": false, "nearest_neighbours_Å": {"B–O": 1.32, "Si–O": 1.61, "Mn–O": 1.89, "Na–O": 2.24}, "neighbours": {"Na1": "6 O (4 at 2.32 to 2.44 and 2 at 2.82 to 2.86 Å) [2 more O at 3.37 Å]", "Na2": "7 O at 2.24 to 2.83 Å [1 more O at 3.34 Å]", "Mn": "6 O at 1.89 to 1.94 Å [MnO₆ octahedron, angles 72 to 104°]", "Si": "4 O (1 at 1.61, 2 at 1.63 and 1 at 1.64 Å) [SiO₄ tetrahedron, angles 102 to 113°]", "B": "3 O (1 at 1.32 and 2 at 1.40 Å)", "O1": "1 Si at 1.61 Å, 1 Mn at 1.89 Å (Si–O–Mn 151°) and 2 Na at 2.29 Å", "O2": "1 B at 1.40 Å, 1 Mn at 1.91 Å (B–O–Mn 90°) and 3 Na (2 at 2.28 and 1 at 2.86 Å)", "O3": "1 Si at 1.64 Å, 1 Mn at 1.91 Å (Si–O–Mn 136°) and 2 Na at 2.60 Å", "O4": "1 B at 1.32 Å and 4 Na (2 at 2.24, 1 at 2.37 and 1 at 2.82 Å)", "O5": "1 B at 1.40 Å, 1 Mn at 1.94 Å (B–O–Mn 89°) and 3 Na (1 at 2.32 and 2 at 2.55 Å)", "O6": "1 Si at 1.63 Å, 1 Mn at 1.92 Å (Si–O–Mn 137°) and 3 Na (1 at 2.44, 1 at 2.47 and 1 at 2.83 Å)"}, "shortest_distances_of_other_pairs_Å": {"Na–B": 2.89, "Na–Mn": 3.0, "Na–Na": 3.04, "Na–Si": 3.06, "Mn–Si": 3.29}, "lowest_mixture_of_other_formulas": [{"formula": "Na2Mn3O7", "space_group": "P-1", "share_of_atoms": 0.308, "formation_energy_eV_per_atom": -1.953, "structure_is_from": "the Materials Project"}, {"formula": "Na2SiO3", "space_group": "Cmc2_1", "share_of_atoms": 0.308, "formation_energy_eV_per_atom": -2.629, "structure_is_from": "the Materials Project"}, {"formula": "NaBO2", "space_group": "R-3c", "share_of_atoms": 0.205, "formation_energy_eV_per_atom": -2.509, "structure_is_from": "the Materials Project"}, {"formula": "NaSiBO4", "space_group": "P2_1/c", "share_of_atoms": 0.179, "formation_energy_eV_per_atom": -2.81}], "energy_above_that_mixture_meV_per_atom": 16}, "notes_on_the_results": {"notes": ["Through its 6 O, Na1 shares edges with 6 Na, 1 Si and 2 B, and corners with 2 Na (Na–O–Na 179°) and 4 Mn. Through its 7 O, Na2 shares faces with 1 Na and 1 Mn, edges with 4 Na, 1 Mn and 1 Si, and corners with 2 Na, 1 Mn, 2 Si and 3 B. Through its 6 O, Mn shares faces with 2 Na, edges with 2 Na and 1 B, and corners with 6 Na and 4 Si. Through its 4 O, Si shares edges with 3 Na, and corners with 4 Na and 4 Mn. Through its 3 O, B shares edges with 2 Na and 1 Mn, and corners with 6 Na.", "The formation energy is relative to bcc Na, Mn's fitted energy, diamond Si, α-rhombohedral B and O₂'s fitted energy.", "Occupations of the d shells' natural orbitals, out of 1 for each spin, with U = 1.7 eV on Mn: Mn, majority 0.99 × 3, 0.51, 0.47 and minority 0.32, 0.30, 0.12, 0.11, 0.10."]}, "run_times": {"relaxation_and_ground_state": ["The learned potential PET-OMat, first guess at the structure, which DFT may not use (26 atoms): 8 s on 4 vCPUs (Intel Xeon).", "r²SCAN+U single point, 17 runs (spin-polarised): from 9 s (26 atoms, 36 k-points, light settings) to 43 s (52 atoms, 60 k-points) on 16 vCPUs (Intel Xeon), summing to 5.1 min.", "r²SCAN+U relaxation (26 atoms, 36 k-points, spin-polarised, 6 steps): 15 s on 16 vCPUs (Intel Xeon).", "r²SCAN+U single point (26 atoms, 36 k-points, light settings): 37 s on 4 vCPUs (Intel Xeon).", "r²SCAN+U single point with band energies, 2 runs (52 atoms, 60 k-points, spin-polarised): 92 s (bands at 80 k-points) and 2.0 min (bands at 35 k-points) on 16 vCPUs (Intel Xeon).", "Together these used 2.4 vCPU-hours."]}}